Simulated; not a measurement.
{"formula": "BaSrMgWO6", "space_group": "F-43m", "property": "refractive index and optical absorption", "method": {"name": "r²SCAN by independent particles, moved to HSE06's gap, without excitons, local fields, phonons or spin–orbit coupling", "program": "dft", "known_error": "In our tests on 54 crystals with direct gaps over 1.2 eV, it missed the refractive index measured below the gap by 3% on average, while Abbe numbers were about a quarter too high, and absorption near the edge was often only half the measured."}, "notes": ["If p, d or f levels of W form a band edge, spin–orbit coupling mixes them, which can brighten a weak or forbidden transition, though not one that parity forbids.", "The onsets share the error of HSE06's gap. In our tests on 35 oxides of early transition metals to which it gave over 4 eV, HSE06's gap was always wider than the measured one, mostly an edge of absorption, by 1.0 eV on average.", "The remaining notes are on the crystal's structure and ground state.", "In a wide-gap oxide of Ti, V, Nb, Ta, Mo or W, the gap in r²SCAN is typically 0 to 15% below the measured edge of absorption, by our tests."], "values": {"refractive_index_at_long_wavelengths": 2.07, "electronic_permittivity": 4.27, "refractive_index_at_589_nm": 2.12, "abbe_number": 27, "onset_of_direct_absorption_at_1_per_μm_eV": 4.6, "onset_above_band_gap_eV": 0.27, "onset_of_direct_absorption_at_10_per_μm_eV": 4.97, "direct_absorption_at_589_nm_per_μm": 0, "efficiency_of_an_ideal_solar_cell_0.5_μm_thick_by_direct_absorption_percent": 0.0}, "structure": {"cell": {"a": 8.017}, "sites": [["Ba", "4a", 0, 0, 0], ["Sr", "4b", 0.5, 0.5, 0.5], ["Mg", "4c", 0.25, 0.25, 0.25], ["W", "4d", 0.75, 0.75, 0.75], ["O", "24g", 0.5101, 0.25, 0.25]], "relaxed_in": "r²SCAN", "starting_structure": "a calculated one from the Materials Project"}, "ground_state": {"method": "r²SCAN", "program": "dft", "energy_above_hull_meV_per_atom": 11, "magnetic_order": "none"}, "notes_on_the_results": {"notes": ["Every transition is moved up by 1.02 eV, which makes the least direct gap 4.40 eV, as in HSE06. The band gap in HSE06 is 4.33 eV, and without phonons nothing is absorbed between the two.", "The transition across r²SCAN's least direct gap, at X, is forbidden or nearly so: its Kane energy 2|p|²/m is under 0.01 eV. The first transition at that point whose mean Kane energy is 1 eV or more lies 0.76 eV higher.", "Up to 11 eV, the mean ε₂, smoothed, has peaks of 7.6 at 5.9 eV and 4.8 at 9.9 eV."]}, "run_times": {"this_property": ["HSE06 single point (10 atoms, 4×4×4 k-mesh): 14 s on 16 vCPUs (AMD EPYC).", "r²SCAN single point with independent-particle optics, 2 runs (10 atoms, 5×5×5 k-mesh): 9 s (1 k-point for the optics, 31 empty bands) and 53 s (44 empty bands) on 4 vCPUs (AMD EPYC).", "Together these used 7.9 vCPU-minutes."]}}